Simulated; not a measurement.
{"formula": "Cs2LiInAs2", "space_group": "Ibam", "property": "band gap", "method": {"name": "HSE06, without phonons or spin–orbit coupling, but for the values that name the coupling", "program": "dft", "known_error": "In our tests on 150 semiconductors to which it gave 1 to 4 eV, HSE06 missed the measured gap by 0.3 eV on average, and was up to about 1 eV too narrow in ionic ones."}, "notes": ["In our tests on 16 gaps under 4 eV, HSE06 with the coupling was 0.2 eV narrower than measured on average, and it can be 1 eV narrower in an ionic crystal.", "Coordinates of k are in the reciprocal axes of the conventional cell."], "caution": "The crystal's structure or ground state is in some doubt; see the notes after the results.", "values": {"band_gap_eV": 1.65, "gap_type": "indirect", "valence_top_at": "zone-boundary point k = (0, 1, 0)", "conduction_bottom_at": "Γ", "least_direct_gap_eV": 1.74, "least_direct_gap_at": "Γ", "band_gap_with_spin_orbit_eV": 1.59}, "structure": {"cell": {"a": 6.605, "b": 16.708, "c": 6.664}, "sites": [["Cs", "8j", 0.2334, 0.176, 0], ["Li", "4a", 0, 0, 0.25], ["In", "4b", 0.5, 0, 0.25], ["As", "8j", 0.2377, 0.4128, 0]], "relaxed_in": "r²SCAN+rVV10", "starting_structure": "a calculated one, made by putting other elements into a structure from the Materials Project or the Crystallography Open Database and relaxing it with the learned potential PET-OMat"}, "ground_state": {"method": "r²SCAN+rVV10", "program": "dft", "energy_above_hull_meV_per_atom": 8, "band_gap_eV": 1.3, "magnetic_order": "none"}, "notes_on_the_results": {"notes": ["The gap with spin–orbit coupling is HSE06's, less the 0.06 eV that the coupling takes from the gap in r²SCAN on this structure.", "The remaining notes are on the crystal's structure and ground state.", "The crystal lies 8 meV per atom above another structure of this formula, one built by analogy with a form of K₂LiInAs₂, in space group Cmce."]}, "run_times": {"this_property": ["HSE06 single point with band energies (12 atoms, 48 k-points, bands at 3 k-points): 18 s on 16 vCPUs (AMD EPYC).", "r²SCAN single point, 2 runs (12 atoms): 20 s (32 k-points) and 32 s (120 k-points) on 4 vCPUs (Intel Xeon).", "r²SCAN single point with band energies (12 atoms, 32 k-points, bands at 60 k-points): 14 s on 16 vCPUs (Intel Xeon).", "r²SCAN single point with band energies (12 atoms, 32 k-points, bands at 16 k-points): 24 s on 4 vCPUs (Intel Xeon).", "r²SCAN+SOC single point with band energies (12 atoms, 32 k-points, with a search for the band edges over many further k-points): 11 s on 16 vCPUs (AMD EPYC).", "Together these used 17 vCPU-minutes.", "Of these, the runs added for a study of the band edges with spin–orbit coupling (methods run: r²SCAN, r²SCAN+SOC) used 12 vCPU-minutes.", "A calculation may also rest on runs that weren't added for it."]}}